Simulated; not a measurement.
{"material": "amorphous Ge₂Sc₂O₇ on 4H-SiC", "family": "amorphous insulators on GaN and silicon carbide", "design": {"channel": "4H-SiC", "host": "Ge", "guest": "Sc", "share": 0.5, "nitrogen": 0}, "what": "one periodic stack of amorphous Ge₂Sc₂O₇ and 4H-SiC(0001), with two interfaces", "formula": "Sc18C120Ge18H24O75Si120", "method": "Quenched from the melt with the learned potential PET-MAD, and partly relaxed in r²SCAN with the channel's inner planes held. The barriers use this stack's line-up, HSE06 edges for the channel, and dielectric-dependent PBE0 edges for the vibrating glass. The channel is two mirrored halves, whose backs are capped with hydrogen and face each other across a gap.", "check_against_measurements": {"summary": "Barriers for holes were compared with 18 photoemission values from three groups, mostly of simple oxides on GaN. A change of insulator within one group's values was 0.63 eV off, against 1.03 eV for predicting no change, but among the metal oxides alone it was hardly better than predicting no change. Barriers for electrons failed the same check (1.6 eV off, no better than no change), and oxynitrides, the interface's own dipole and the other properties are unchecked.", "properties": {"barrier for holes": {"bar": "missed, with an error in a change of 0.63 eV, where 0.5 was allowed and predicting no change gives 1.03", "least_change_taken_as_resolved": "0.65 eV"}}, "failed": {"barrier for electrons": "an error in a change of 1.63 eV, against a bar of 0.50 and 1.60 for predicting no change"}}, "known_limit": "Against 12 measured cases on GaN and SiC, ten of this method's conduction edges were within about 0.8 eV, as often high as low. MgO's was about 3 eV too low, and that of an oxide of Al and Ti 1.5 eV too high. So a change in the barrier for electrons between insulators was no better than predicting none.", "caveats": ["By our own rule, a cell is partly crystallised if its cations' strongest Bragg peak is over half a perfect crystal's. Glassy ones have 0.15 to 0.4 of it, and some lie between.", "The hybrid's gaps of these glasses can miss those of real films by about 2 eV either way. Silica's is 9.9 eV against a measured 8.9 (Afanas'ev and Stesmans, 2000), and MgO's barriers on GaN are 2.3 eV for holes and 0.1 for electrons, against a measured 1.2 and 2.8 (Supardan and colleagues, 2019)."], "quench_ps": 13.8, "partly_crystallised": false, "strongest_bragg_peak_of_the_cations": 0.282, "barriers_ev": {"electrons": 0.47, "holes": 2.385}, "r2scan_gap_at_one_k_point_ev": 2.422, "largest_force_left_ev_angstrom": 0.032, "structure_from_learned_potential": {"lattice_angstrom": [[9.228, 5.328, 0.0], [-9.228, 5.328, 0.0], [0.0, 0.0, 45.318]], "sites_fractional": [["Si", 0.9925, 0.4924, 0.6062], ["Si", 0.1659, 0.8373, 0.6048], ["Si", 0.9987, 0.0026, 0.6045], ["Si", 0.1674, 0.3339, 0.6045], ["Si", 0.332, 0.6673, 0.6044], ["Si", 0.3336, 0.1683, 0.6038], ["Si", 0.4987, 0.5034, 0.6035], ["Si", 0.6618, 0.8299, 0.6061], ["Si", 0.4971, 0.0009, 0.6054], ["Si", 0.6628, 0.3367, 0.6034], ["Si", 0.841, 0.6709, 0.6051], ["Si", 0.8314, 0.166, 0.6047], ["C", 0.1618, 0.6646, 0.5929], ["C", 0.3325, 0.0004, 0.5903], ["C", 0.1666, 0.1682, 0.5904], ["C", 0.3324, 0.5021, 0.5904], ["C", 0.4983, 0.8344, 0.5912], ["C", 0.4974, 0.3362, 0.59], ["C", 0.6704, 0.6679, 0.5914], ["C", 0.8286, 0.9979, 0.5917], ["C", 0.6645, 0.1681, 0.5914], ["C", 0.8332, 0.5012, 0.5909], ["C", 0.0008, 0.8359, 0.5906], ["C", 0.9992, 0.3323, 0.5911], ["Si", 0.1655, 0.666, 0.5499], ["Si", 0.333, 0.9998, 0.5491], ["Si", 0.1667, 0.167, 0.5491], ["Si", 0.3331, 0.5003, 0.5489], ["Si", 0.4999, 0.8338, 0.5495], ["Si", 0.4993, 0.3338, 0.5487], ["Si", 0.6679, 0.6672, 0.5494], ["Si", 0.832, 0.9993, 0.5497], ["Si", 0.6661, 0.1665, 0.5494], ["Si", 0.8336, 0.5004, 0.5492], ["Si", 0.0, 0.8337, 0.5491], ["Si", 0.9998, 0.3333, 0.5493], ["C", 0.1667, 0.5, 0.5354], ["C", 0.3333, 0.8333, 0.5354], ["C", 0.1667, 1.0, 0.5354], ["C", 0.3333, 0.3333, 0.5354], ["C", 0.5, 0.6667, 0.5354], ["C", 0.5, 0.1667, 0.5354], ["C", 0.6667, 0.5, 0.5354], ["C", 0.8333, 0.8333, 0.5354], ["C", 0.6667, 1.0, 0.5354], ["C", 0.8333, 0.3333, 0.5354], ["C", 0.0, 0.6667, 0.5354], ["C", 0.0, 0.1667, 0.5354], ["Si", 0.1667, 0.5, 0.4936], ["Si", 0.3333, 0.8333, 0.4936], ["Si", 0.1667, 1.0, 0.4936], ["Si", 0.3333, 0.3333, 0.4936], ["Si", 0.5, 0.6667, 0.4936], ["Si", 0.5, 0.1667, 0.4936], ["Si", 0.6667, 0.5, 0.4936], ["Si", 0.8333, 0.8333, 0.4936], ["Si", 0.6667, 1.0, 0.4936], ["Si", 0.8333, 0.3333, 0.4936], ["Si", 0.0, 0.6667, 0.4936], ["Si", 0.0, 0.1667, 0.4936], ["C", 0.1667, 0.6667, 0.4797], ["C", 0.3333, 0.0, 0.4797], ["C", 0.1667, 0.1667, 0.4797], ["C", 0.3333, 0.5, 0.4797], ["C", 0.5, 0.8333, 0.4797], ["C", 0.5, 0.3333, 0.4797], ["C", 0.6667, 0.6667, 0.4797], ["C", 0.8333, 0.0, 0.4797], ["C", 0.6667, 0.1667, 0.4797], ["C", 0.8333, 0.5, 0.4797], ["C", 0.0, 0.8333, 0.4797], ["C", 0.0, 0.3333, 0.4797], ["Si", 0.1667, 0.6667, 0.438], ["Si", 0.3333, 0.0, 0.438], ["Si", 0.1667, 0.1667, 0.438], ["Si", 0.3333, 0.5, 0.438], ["Si", 0.5, 0.8333, 0.438], ["Si", 0.5, 0.3333, 0.438], ["Si", 0.6667, 0.6667, 0.438], ["Si", 0.8333, 0.0, 0.438], ["Si", 0.6667, 0.1667, 0.438], ["Si", 0.8333, 0.5, 0.438], ["Si", 0.0, 0.8333, 0.438], ["Si", 0.0, 0.3333, 0.438], ["C", 1.0, 0.5, 0.4243], ["C", 0.1667, 0.8333, 0.4243], ["C", 0.0, 0.0, 0.4243], ["C", 0.1667, 0.3333, 0.4243], ["C", 0.3333, 0.6667, 0.4243], ["C", 0.3333, 0.1667, 0.4243], ["C", 0.5, 0.5, 0.4243], ["C", 0.6667, 0.8333, 0.4243], ["C", 0.5, 1.0, 0.4243], ["C", 0.6667, 0.3333, 0.4243], ["C", 0.8333, 0.6667, 0.4243], ["C", 0.8333, 0.1667, 0.4243], ["Si", 1.0, 0.5, 0.3825], ["Si", 0.1667, 0.8333, 0.3825], ["Si", 0.0, 0.0, 0.3825], ["Si", 0.1667, 0.3333, 0.3825], ["Si", 0.3333, 0.6667, 0.3825], ["Si", 0.3333, 0.1667, 0.3825], ["Si", 0.5, 0.5, 0.3825], ["Si", 0.6667, 0.8333, 0.3825], ["Si", 0.5, 1.0, 0.3825], ["Si", 0.6667, 0.3333, 0.3825], ["Si", 0.8333, 0.6667, 0.3825], ["Si", 0.8333, 0.1667, 0.3825], ["C", 0.1667, 0.6667, 0.3686], ["C", 0.3333, 0.0, 0.3686], ["C", 0.1667, 0.1667, 0.3686], ["C", 0.3333, 0.5, 0.3686], ["C", 0.5, 0.8333, 0.3686], ["C", 0.5, 0.3333, 0.3686], ["C", 0.6667, 0.6667, 0.3686], ["C", 0.8333, 0.0, 0.3686], ["C", 0.6667, 0.1667, 0.3686], ["C", 0.8333, 0.5, 0.3686], ["C", 0.0, 0.8333, 0.3686], ["C", 0.0, 0.3333, 0.3686], ["H", 0.1667, 0.6667, 0.3449], ["H", 0.3333, 0.0, 0.3449], ["H", 0.1667, 0.1667, 0.3449], ["H", 0.3333, 0.5, 0.3449], ["H", 0.5, 0.8333, 0.3449], ["H", 0.5, 0.3333, 0.3449], ["H", 0.6667, 0.6667, 0.3449], ["H", 0.8333, 0.0, 0.3449], ["H", 0.6667, 0.1667, 0.3449], ["H", 0.8333, 0.5, 0.3449], ["H", 0.0, 0.8333, 0.3449], ["H", 0.0, 0.3333, 0.3449], ["Si", 0.0013, 0.5036, 0.9997], ["Si", 0.165, 0.8367, 0.0], ["Si", 0.0041, 0.0043, 0.0015], ["Si", 0.1636, 0.3303, 0.9997], ["Si", 0.3332, 0.667, 0.9997], ["Si", 0.338, 0.1693, 0.9994], ["Si", 0.4992, 0.4962, 0.9999], ["Si", 0.6637, 0.831, 0.9975], ["Si", 0.4986, 0.9991, 0.9997], ["Si", 0.6663, 0.3356, 0.0006], ["Si", 0.8339, 0.6709, 0.9989], ["Si", 0.8353, 0.1672, 0.9993], ["C", 0.1678, 0.6697, 0.0136], ["C", 0.3335, 0.0015, 0.0136], ["C", 0.1709, 0.1697, 0.0141], ["C", 0.3318, 0.4984, 0.0129], ["C", 0.4997, 0.8332, 0.0134], ["C", 0.5007, 0.3332, 0.0147], ["C", 0.665, 0.6658, 0.0128], ["C", 0.8328, 0.9995, 0.0131], ["C", 0.6679, 0.1675, 0.0127], ["C", 0.8338, 0.5027, 0.0135], ["C", 0.9991, 0.8355, 0.0142], ["C", 0.0002, 0.3347, 0.0134], ["Si", 0.1671, 0.6674, 0.0553], ["Si", 0.3333, 0.0003, 0.0554], ["Si", 0.1679, 0.1675, 0.0557], ["Si", 0.3329, 0.4996, 0.0552], ["Si", 0.5, 0.8332, 0.0551], ["Si", 0.5001, 0.3333, 0.0559], ["Si", 0.6664, 0.6666, 0.0549], ["Si", 0.8327, 0.9995, 0.0551], ["Si", 0.6671, 0.1667, 0.0551], ["Si", 0.8334, 0.5007, 0.0553], ["Si", 0.9996, 0.8335, 0.0557], ["Si", 0.0, 0.3336, 0.0553], ["C", 0.1667, 0.5, 0.0693], ["C", 0.3333, 0.8333, 0.0693], ["C", 0.1667, 1.0, 0.0693], ["C", 0.3333, 0.3333, 0.0693], ["C", 0.5, 0.6667, 0.0693], ["C", 0.5, 0.1667, 0.0693], ["C", 0.6667, 0.5, 0.0693], ["C", 0.8333, 0.8333, 0.0693], ["C", 0.6667, 1.0, 0.0693], ["C", 0.8333, 0.3333, 0.0693], ["C", 0.0, 0.6667, 0.0693], ["C", 0.0, 0.1667, 0.0693], ["Si", 0.1667, 0.5, 0.1111], ["Si", 0.3333, 0.8333, 0.1111], ["Si", 0.1667, 1.0, 0.1111], ["Si", 0.3333, 0.3333, 0.1111], ["Si", 0.5, 0.6667, 0.1111], ["Si", 0.5, 0.1667, 0.1111], ["Si", 0.6667, 0.5, 0.1111], ["Si", 0.8333, 0.8333, 0.1111], ["Si", 0.6667, 1.0, 0.1111], ["Si", 0.8333, 0.3333, 0.1111], ["Si", 0.0, 0.6667, 0.1111], ["Si", 0.0, 0.1667, 0.1111], ["C", 0.1667, 0.6667, 0.125], ["C", 0.3333, 0.0, 0.125], ["C", 0.1667, 0.1667, 0.125], ["C", 0.3333, 0.5, 0.125], ["C", 0.5, 0.8333, 0.125], ["C", 0.5, 0.3333, 0.125], ["C", 0.6667, 0.6667, 0.125], ["C", 0.8333, 0.0, 0.125], ["C", 0.6667, 0.1667, 0.125], ["C", 0.8333, 0.5, 0.125], ["C", 0.0, 0.8333, 0.125], ["C", 0.0, 0.3333, 0.125], ["Si", 0.1667, 0.6667, 0.1667], ["Si", 0.3333, 0.0, 0.1667], ["Si", 0.1667, 0.1667, 0.1667], ["Si", 0.3333, 0.5, 0.1667], ["Si", 0.5, 0.8333, 0.1667], ["Si", 0.5, 0.3333, 0.1667], ["Si", 0.6667, 0.6667, 0.1667], ["Si", 0.8333, 0.0, 0.1667], ["Si", 0.6667, 0.1667, 0.1667], ["Si", 0.8333, 0.5, 0.1667], ["Si", 0.0, 0.8333, 0.1667], ["Si", 0.0, 0.3333, 0.1667], ["C", 1.0, 0.5, 0.1804], ["C", 0.1667, 0.8333, 0.1804], ["C", 0.0, 0.0, 0.1804], ["C", 0.1667, 0.3333, 0.1804], ["C", 0.3333, 0.6667, 0.1804], ["C", 0.3333, 0.1667, 0.1804], ["C", 0.5, 0.5, 0.1804], ["C", 0.6667, 0.8333, 0.1804], ["C", 0.5, 1.0, 0.1804], ["C", 0.6667, 0.3333, 0.1804], ["C", 0.8333, 0.6667, 0.1804], ["C", 0.8333, 0.1667, 0.1804], ["Si", 1.0, 0.5, 0.2222], ["Si", 0.1667, 0.8333, 0.2222], ["Si", 0.0, 0.0, 0.2222], ["Si", 0.1667, 0.3333, 0.2222], ["Si", 0.3333, 0.6667, 0.2222], ["Si", 0.3333, 0.1667, 0.2222], ["Si", 0.5, 0.5, 0.2222], ["Si", 0.6667, 0.8333, 0.2222], ["Si", 0.5, 1.0, 0.2222], ["Si", 0.6667, 0.3333, 0.2222], ["Si", 0.8333, 0.6667, 0.2222], ["Si", 0.8333, 0.1667, 0.2222], ["C", 0.1667, 0.6667, 0.2362], ["C", 0.3333, 0.0, 0.2362], ["C", 0.1667, 0.1667, 0.2362], ["C", 0.3333, 0.5, 0.2362], ["C", 0.5, 0.8333, 0.2362], ["C", 0.5, 0.3333, 0.2362], ["C", 0.6667, 0.6667, 0.2362], ["C", 0.8333, 0.0, 0.2362], ["C", 0.6667, 0.1667, 0.2362], ["C", 0.8333, 0.5, 0.2362], ["C", 0.0, 0.8333, 0.2362], ["C", 0.0, 0.3333, 0.2362], ["H", 0.1667, 0.6667, 0.2598], ["H", 0.3333, 0.0, 0.2598], ["H", 0.1667, 0.1667, 0.2598], ["H", 0.3333, 0.5, 0.2598], ["H", 0.5, 0.8333, 0.2598], ["H", 0.5, 0.3333, 0.2598], ["H", 0.6667, 0.6667, 0.2598], ["H", 0.8333, 0.0, 0.2598], ["H", 0.6667, 0.1667, 0.2598], ["H", 0.8333, 0.5, 0.2598], ["H", 0.0, 0.8333, 0.2598], ["H", 0.0, 0.3333, 0.2598], ["Sc", 0.0073, 0.8584, 0.9341], ["Sc", 0.3141, 0.165, 0.7272], ["O", 0.6496, 0.3466, 0.6393], ["O", 0.6083, 0.6447, 0.6912], ["Sc", 0.3235, 0.4907, 0.938], ["O", 0.4999, 0.5182, 0.6401], ["O", 0.8275, 0.5472, 0.6934], ["O", 0.7899, 0.5431, 0.8211], ["Ge", 0.9813, 0.1467, 0.9434], ["Sc", 0.3209, 0.8357, 0.6713], ["Sc", 0.9143, 0.0234, 0.8771], ["O", 0.0814, 0.9708, 0.8952], ["O", 0.356, 0.351, 0.739], ["Ge", 0.1005, 0.9101, 0.8603], ["Ge", 0.0188, 0.4215, 0.7663], ["O", 0.0259, 0.0244, 0.965], ["O", 0.5283, 0.3587, 0.695], ["O", 0.6799, 0.2788, 0.8485], ["Sc", 0.664, 0.5129, 0.6655], ["O", 0.0196, 0.7621, 0.7531], ["O", 0.0215, 0.3288, 0.6902], ["O", 0.6533, 0.8233, 0.9622], ["O", 0.105, 0.3207, 0.7598], ["O", 0.8593, 0.3599, 0.9084], ["Ge", 0.0589, 0.1519, 0.7756], ["O", 0.6069, 0.9956, 0.9077], ["O", 0.308, 0.8676, 0.9132], ["O", 0.6527, 0.4691, 0.9171], ["O", 0.1595, 0.6015, 0.7573], ["O", 0.4977, 0.9964, 0.9641], ["O", 0.0029, 0.5146, 0.9639], ["O", 0.1327, 0.6871, 0.687], ["Ge", 0.0321, 0.3974, 0.8954], ["O", 0.8332, 0.1689, 0.6408], ["O", 0.1498, 0.3137, 0.9623], ["O", 0.9437, 0.3908, 0.8024], ["O", 0.6993, 0.7225, 0.8002], ["O", 0.8947, 0.0987, 0.7927], ["O", 0.0741, 0.055, 0.7407], ["Ge", 0.9753, 0.8701, 0.7325], ["O", 0.3462, 0.5002, 0.6895], ["Sc", 0.7011, 0.1936, 0.8857], ["Ge", 0.1637, 0.756, 0.7718], ["Ge", 0.5179, 0.0479, 0.7621], ["O", 0.3429, 0.1678, 0.6398], ["O", 0.9808, 0.7221, 0.8573], ["O", 0.7447, 0.8174, 0.8773], ["Sc", 0.9898, 0.5636, 0.8328], ["O", 0.5947, 0.5166, 0.8589], ["O", 0.8113, 0.1275, 0.8588], ["O", 0.272, 0.0027, 0.8456], ["Sc", 0.7131, 0.3727, 0.7247], ["O", 0.4936, 0.63, 0.9085], ["O", 0.2009, 0.195, 0.6908], ["Ge", 0.4995, 0.3156, 0.9408], ["O", 0.7239, 0.2532, 0.687], ["O", 0.5219, 0.1859, 0.9157], ["O", 0.9742, 0.9497, 0.8412], ["Ge", 0.4867, 0.4945, 0.7189], ["O", 0.1559, 0.842, 0.9642], ["Ge", 0.5362, 0.5027, 0.8953], ["Sc", 0.5124, 0.1769, 0.668], ["O", 0.966, 0.4699, 0.6427], ["O", 0.1657, 0.8481, 0.6412], ["O", 0.9999, 0.6803, 0.9178], ["O", 0.0461, 0.4494, 0.8595], ["O", 0.3242, 0.654, 0.9634], ["O", 0.0075, 0.0076, 0.6397], ["Sc", 0.1783, 0.6948, 0.9367], ["O", 0.1971, 0.133, 0.7908], ["O", 0.8691, 0.3742, 0.7445], ["O", 0.031, 0.2328, 0.9065], ["O", 0.8579, 0.6686, 0.6426], ["O", 0.4745, 0.7946, 0.6881], ["Sc", 0.3465, 0.1034, 0.8088], ["O", 0.3339, 0.0241, 0.6909], ["O", 0.3562, 0.1774, 0.9631], ["O", 0.4782, 0.3115, 0.8127], ["Ge", 0.6707, 0.666, 0.765], ["O", 0.5802, 0.1001, 0.7978], ["Sc", 0.1629, 0.0274, 0.6648], ["O", 0.6599, 0.3461, 0.9642], ["Ge", 0.4849, 0.6649, 0.663], ["O", 0.3389, 0.6703, 0.6411], ["O", 0.9986, 0.8534, 0.6937], ["O", 0.5931, 0.9673, 0.7419], ["Ge", 0.1846, 0.3412, 0.6788], ["O", 0.3839, 0.3501, 0.9128], ["Ge", 0.6286, 0.3989, 0.834], ["Sc", 0.6173, 0.8324, 0.7195], ["O", 0.8441, 0.6817, 0.9628], ["O", 0.1835, 0.5271, 0.9143], ["Ge", 0.465, 0.0054, 0.9269], ["O", 0.1326, 0.7276, 0.8086], ["O", 0.482, 0.47, 0.9637], ["O", 0.7942, 0.8189, 0.7402], ["O", 0.5174, 0.1887, 0.7417], ["Ge", 0.9792, 0.6863, 0.676], ["Sc", 0.8438, 0.5108, 0.9375], ["Sc", 0.7938, 0.1815, 0.8166], ["O", 0.1744, 0.3411, 0.6403], ["Ge", 0.8831, 0.3094, 0.6664], ["O", 0.6517, 0.5172, 0.7441], ["Sc", 0.7966, 0.7354, 0.8409], ["Sc", 0.6564, 0.8395, 0.9184], ["O", 0.8498, 0.1687, 0.9628], ["O", 0.3182, 0.9393, 0.7675], ["O", 0.4855, 0.0037, 0.6417], ["O", 0.8745, 0.9785, 0.9225], ["O", 0.5144, 0.651, 0.745], ["O", 0.6406, 0.8066, 0.6418]]}, "structure_after_r2scan": {"lattice_angstrom": [[9.228, 5.328, 0.0], [-9.228, 5.328, 0.0], [0.0, 0.0, 45.318]], "sites_fractional": [["Si", 0.993, 0.492, 0.606], ["Si", 0.1653, 0.8356, 0.6049], ["Si", 0.9991, 0.0016, 0.6047], ["Si", 0.1679, 0.3332, 0.6046], ["Si", 0.3324, 0.6663, 0.6046], ["Si", 0.3339, 0.1673, 0.6039], ["Si", 0.4989, 0.5022, 0.6036], ["Si", 0.6624, 0.829, 0.6062], ["Si", 0.4975, 0.9996, 0.6053], ["Si", 0.6633, 0.3357, 0.6034], ["Si", 0.8407, 0.6697, 0.6049], ["Si", 0.8321, 0.1653, 0.6049], ["C", 0.1623, 0.6639, 0.593], ["C", 0.3324, 0.9992, 0.5905], ["C", 0.1669, 0.1675, 0.5906], ["C", 0.3326, 0.5012, 0.5905], ["C", 0.4986, 0.8334, 0.5912], ["C", 0.4977, 0.3351, 0.5901], ["C", 0.6702, 0.6669, 0.5915], ["C", 0.8292, 0.9973, 0.5919], ["C", 0.6652, 0.1673, 0.5915], ["C", 0.8335, 0.5003, 0.5909], ["C", 0.0008, 0.8351, 0.5906], ["C", 0.9996, 0.3317, 0.5912], ["Si", 0.1656, 0.6659, 0.5499], ["Si", 0.3329, 0.9995, 0.5491], ["Si", 0.1668, 0.1668, 0.5492], ["Si", 0.3331, 0.5001, 0.549], ["Si", 0.5, 0.8337, 0.5495], ["Si", 0.4992, 0.3337, 0.5488], ["Si", 0.668, 0.667, 0.5494], ["Si", 0.8321, 0.9991, 0.5497], ["Si", 0.6661, 0.1664, 0.5494], ["Si", 0.8335, 0.5002, 0.5492], ["Si", 0.0001, 0.8336, 0.5491], ["Si", 1.0, 0.3331, 0.5494], ["C", 0.1667, 0.5, 0.5354], ["C", 0.3333, 0.8333, 0.5354], ["C", 0.1667, 1.0, 0.5354], ["C", 0.3333, 0.3333, 0.5354], ["C", 0.5, 0.6667, 0.5354], ["C", 0.5, 0.1667, 0.5354], ["C", 0.6667, 0.5, 0.5354], ["C", 0.8333, 0.8333, 0.5354], ["C", 0.6667, 1.0, 0.5354], ["C", 0.8333, 0.3333, 0.5354], ["C", 0.0, 0.6667, 0.5354], ["C", 0.0, 0.1667, 0.5354], ["Si", 0.1667, 0.5, 0.4936], ["Si", 0.3333, 0.8333, 0.4936], ["Si", 0.1667, 1.0, 0.4936], ["Si", 0.3333, 0.3333, 0.4936], ["Si", 0.5, 0.6667, 0.4936], ["Si", 0.5, 0.1667, 0.4936], ["Si", 0.6667, 0.5, 0.4936], ["Si", 0.8333, 0.8333, 0.4936], ["Si", 0.6667, 1.0, 0.4936], ["Si", 0.8333, 0.3333, 0.4936], ["Si", 0.0, 0.6667, 0.4936], ["Si", 0.0, 0.1667, 0.4936], ["C", 0.1667, 0.6667, 0.4797], ["C", 0.3333, 0.0, 0.4797], ["C", 0.1667, 0.1667, 0.4797], ["C", 0.3333, 0.5, 0.4797], ["C", 0.5, 0.8333, 0.4797], ["C", 0.5, 0.3333, 0.4797], ["C", 0.6667, 0.6667, 0.4797], ["C", 0.8333, 0.0, 0.4797], ["C", 0.6667, 0.1667, 0.4797], ["C", 0.8333, 0.5, 0.4797], ["C", 0.0, 0.8333, 0.4797], ["C", 0.0, 0.3333, 0.4797], ["Si", 0.1667, 0.6667, 0.438], ["Si", 0.3333, 0.0, 0.438], ["Si", 0.1667, 0.1667, 0.438], ["Si", 0.3333, 0.5, 0.438], ["Si", 0.5, 0.8333, 0.438], ["Si", 0.5, 0.3333, 0.438], ["Si", 0.6667, 0.6667, 0.438], ["Si", 0.8333, 0.0, 0.438], ["Si", 0.6667, 0.1667, 0.438], ["Si", 0.8333, 0.5, 0.438], ["Si", 0.0, 0.8333, 0.438], ["Si", 0.0, 0.3333, 0.438], ["C", 1.0, 0.5, 0.4243], ["C", 0.1667, 0.8333, 0.4243], ["C", 0.0, 0.0, 0.4243], ["C", 0.1667, 0.3333, 0.4243], ["C", 0.3333, 0.6667, 0.4243], ["C", 0.3333, 0.1667, 0.4243], ["C", 0.5, 0.5, 0.4243], ["C", 0.6667, 0.8333, 0.4243], ["C", 0.5, 1.0, 0.4243], ["C", 0.6667, 0.3333, 0.4243], ["C", 0.8333, 0.6667, 0.4243], ["C", 0.8333, 0.1667, 0.4243], ["Si", 1.0, 0.5, 0.3825], ["Si", 0.1667, 0.8333, 0.3825], ["Si", 0.0, 0.0, 0.3825], ["Si", 0.1667, 0.3333, 0.3825], ["Si", 0.3333, 0.6667, 0.3825], ["Si", 0.3333, 0.1667, 0.3825], ["Si", 0.5, 0.5, 0.3825], ["Si", 0.6667, 0.8333, 0.3825], ["Si", 0.5, 1.0, 0.3825], ["Si", 0.6667, 0.3333, 0.3825], ["Si", 0.8333, 0.6667, 0.3825], ["Si", 0.8333, 0.1667, 0.3825], ["C", 0.1667, 0.6667, 0.3686], ["C", 0.3333, 0.0, 0.3686], ["C", 0.1667, 0.1667, 0.3686], ["C", 0.3333, 0.5, 0.3686], ["C", 0.5, 0.8333, 0.3686], ["C", 0.5, 0.3333, 0.3686], ["C", 0.6667, 0.6667, 0.3686], ["C", 0.8333, 0.0, 0.3686], ["C", 0.6667, 0.1667, 0.3686], ["C", 0.8333, 0.5, 0.3686], ["C", 0.0, 0.8333, 0.3686], ["C", 0.0, 0.3333, 0.3686], ["H", 0.1667, 0.6667, 0.3449], ["H", 0.3333, 0.0, 0.3449], ["H", 0.1667, 0.1667, 0.3449], ["H", 0.3333, 0.5, 0.3449], ["H", 0.5, 0.8333, 0.3449], ["H", 0.5, 0.3333, 0.3449], ["H", 0.6667, 0.6667, 0.3449], ["H", 0.8333, 0.0, 0.3449], ["H", 0.6667, 0.1667, 0.3449], ["H", 0.8333, 0.5, 0.3449], ["H", 0.0, 0.8333, 0.3449], ["H", 0.0, 0.3333, 0.3449], ["Si", 0.0012, 0.5017, 0.0], ["Si", 0.1658, 0.8352, 0.0004], ["Si", 0.0042, 0.0026, 0.0017], ["Si", 0.1636, 0.3286, 0.9999], ["Si", 0.3335, 0.6653, 0.9999], ["Si", 0.3382, 0.1678, 0.9997], ["Si", 0.4995, 0.4949, 0.0], ["Si", 0.6642, 0.8299, 0.9979], ["Si", 0.4987, 0.9976, 0.9999], ["Si", 0.6663, 0.3341, 0.0009], ["Si", 0.8341, 0.6692, 0.999], ["Si", 0.8353, 0.1656, 0.9995], ["C", 0.1681, 0.6681, 0.0137], ["C", 0.3338, 0.0002, 0.0138], ["C", 0.1709, 0.1681, 0.0142], ["C", 0.3322, 0.4971, 0.013], ["C", 0.4999, 0.832, 0.0134], ["C", 0.501, 0.3322, 0.0148], ["C", 0.6654, 0.6646, 0.0128], ["C", 0.833, 0.9981, 0.0132], ["C", 0.6679, 0.1661, 0.0127], ["C", 0.834, 0.5012, 0.0135], ["C", 0.9996, 0.8341, 0.0142], ["C", 0.0001, 0.3333, 0.0135], ["Si", 0.1671, 0.6671, 0.0554], ["Si", 0.3333, 1.0, 0.0554], ["Si", 0.168, 0.1673, 0.0557], ["Si", 0.3329, 0.4992, 0.0552], ["Si", 0.4999, 0.8329, 0.0551], ["Si", 0.5, 0.3331, 0.0559], ["Si", 0.6664, 0.6662, 0.0549], ["Si", 0.8326, 0.9992, 0.0551], ["Si", 0.6671, 0.1665, 0.0551], ["Si", 0.8333, 0.5004, 0.0553], ["Si", 0.9995, 0.8332, 0.0557], ["Si", 0.0, 0.3333, 0.0553], ["C", 0.1667, 0.5, 0.0693], ["C", 0.3333, 0.8333, 0.0693], ["C", 0.1667, 1.0, 0.0693], ["C", 0.3333, 0.3333, 0.0693], ["C", 0.5, 0.6667, 0.0693], ["C", 0.5, 0.1667, 0.0693], ["C", 0.6667, 0.5, 0.0693], ["C", 0.8333, 0.8333, 0.0693], ["C", 0.6667, 1.0, 0.0693], ["C", 0.8333, 0.3333, 0.0693], ["C", 0.0, 0.6667, 0.0693], ["C", 0.0, 0.1667, 0.0693], ["Si", 0.1667, 0.5, 0.1111], ["Si", 0.3333, 0.8333, 0.1111], ["Si", 0.1667, 1.0, 0.1111], ["Si", 0.3333, 0.3333, 0.1111], ["Si", 0.5, 0.6667, 0.1111], ["Si", 0.5, 0.1667, 0.1111], ["Si", 0.6667, 0.5, 0.1111], ["Si", 0.8333, 0.8333, 0.1111], ["Si", 0.6667, 1.0, 0.1111], ["Si", 0.8333, 0.3333, 0.1111], ["Si", 0.0, 0.6667, 0.1111], ["Si", 0.0, 0.1667, 0.1111], ["C", 0.1667, 0.6667, 0.125], ["C", 0.3333, 0.0, 0.125], ["C", 0.1667, 0.1667, 0.125], ["C", 0.3333, 0.5, 0.125], ["C", 0.5, 0.8333, 0.125], ["C", 0.5, 0.3333, 0.125], ["C", 0.6667, 0.6667, 0.125], ["C", 0.8333, 0.0, 0.125], ["C", 0.6667, 0.1667, 0.125], ["C", 0.8333, 0.5, 0.125], ["C", 0.0, 0.8333, 0.125], ["C", 0.0, 0.3333, 0.125], ["Si", 0.1667, 0.6667, 0.1667], ["Si", 0.3333, 0.0, 0.1667], ["Si", 0.1667, 0.1667, 0.1667], ["Si", 0.3333, 0.5, 0.1667], ["Si", 0.5, 0.8333, 0.1667], ["Si", 0.5, 0.3333, 0.1667], ["Si", 0.6667, 0.6667, 0.1667], ["Si", 0.8333, 0.0, 0.1667], ["Si", 0.6667, 0.1667, 0.1667], ["Si", 0.8333, 0.5, 0.1667], ["Si", 0.0, 0.8333, 0.1667], ["Si", 0.0, 0.3333, 0.1667], ["C", 1.0, 0.5, 0.1804], ["C", 0.1667, 0.8333, 0.1804], ["C", 0.0, 0.0, 0.1804], ["C", 0.1667, 0.3333, 0.1804], ["C", 0.3333, 0.6667, 0.1804], ["C", 0.3333, 0.1667, 0.1804], ["C", 0.5, 0.5, 0.1804], ["C", 0.6667, 0.8333, 0.1804], ["C", 0.5, 1.0, 0.1804], ["C", 0.6667, 0.3333, 0.1804], ["C", 0.8333, 0.6667, 0.1804], ["C", 0.8333, 0.1667, 0.1804], ["Si", 1.0, 0.5, 0.2222], ["Si", 0.1667, 0.8333, 0.2222], ["Si", 0.0, 0.0, 0.2222], ["Si", 0.1667, 0.3333, 0.2222], ["Si", 0.3333, 0.6667, 0.2222], ["Si", 0.3333, 0.1667, 0.2222], ["Si", 0.5, 0.5, 0.2222], ["Si", 0.6667, 0.8333, 0.2222], ["Si", 0.5, 1.0, 0.2222], ["Si", 0.6667, 0.3333, 0.2222], ["Si", 0.8333, 0.6667, 0.2222], ["Si", 0.8333, 0.1667, 0.2222], ["C", 0.1667, 0.6667, 0.2362], ["C", 0.3333, 0.0, 0.2362], ["C", 0.1667, 0.1667, 0.2362], ["C", 0.3333, 0.5, 0.2362], ["C", 0.5, 0.8333, 0.2362], ["C", 0.5, 0.3333, 0.2362], ["C", 0.6667, 0.6667, 0.2362], ["C", 0.8333, 0.0, 0.2362], ["C", 0.6667, 0.1667, 0.2362], ["C", 0.8333, 0.5, 0.2362], ["C", 0.0, 0.8333, 0.2362], ["C", 0.0, 0.3333, 0.2362], ["H", 0.1667, 0.6667, 0.2598], ["H", 0.3333, 0.0, 0.2598], ["H", 0.1667, 0.1667, 0.2598], ["H", 0.3333, 0.5, 0.2598], ["H", 0.5, 0.8333, 0.2598], ["H", 0.5, 0.3333, 0.2598], ["H", 0.6667, 0.6667, 0.2598], ["H", 0.8333, 0.0, 0.2598], ["H", 0.6667, 0.1667, 0.2598], ["H", 0.8333, 0.5, 0.2598], ["H", 0.0, 0.8333, 0.2598], ["H", 0.0, 0.3333, 0.2598], ["Sc", 0.0095, 0.8537, 0.935], ["Sc", 0.3223, 0.1659, 0.7263], ["O", 0.6513, 0.3455, 0.6393], ["O", 0.6114, 0.6431, 0.6912], ["Sc", 0.3248, 0.4866, 0.9384], ["O", 0.5013, 0.5163, 0.6403], ["O", 0.8323, 0.547, 0.693], ["O", 0.796, 0.5368, 0.8224], ["Ge", 0.9822, 0.144, 0.9438], ["Sc", 0.3242, 0.8337, 0.6713], ["Sc", 0.9185, 0.0179, 0.8774], ["O", 0.0848, 0.9659, 0.8958], ["O", 0.3627, 0.3499, 0.7393], ["Ge", 0.1071, 0.9053, 0.8611], ["Ge", 0.0219, 0.4145, 0.7662], ["O", 0.0251, 0.0207, 0.9652], ["O", 0.5321, 0.3566, 0.6952], ["O", 0.6817, 0.2719, 0.8489], ["Sc", 0.6677, 0.5122, 0.6654], ["O", 0.0232, 0.7549, 0.753], ["O", 0.023, 0.3272, 0.6901], ["O", 0.6539, 0.8208, 0.9625], ["O", 0.1071, 0.3125, 0.7599], ["O", 0.8613, 0.3556, 0.9083], ["Ge", 0.0631, 0.1453, 0.7761], ["O", 0.608, 0.9898, 0.9083], ["O", 0.3093, 0.8632, 0.9136], ["O", 0.653, 0.4665, 0.9174], ["O", 0.1643, 0.5942, 0.7577], ["O", 0.4972, 0.9926, 0.9643], ["O", 0.0028, 0.512, 0.9641], ["O", 0.1364, 0.6852, 0.6871], ["Ge", 0.0337, 0.3923, 0.8954], ["O", 0.8344, 0.1673, 0.641], ["O", 0.1503, 0.3112, 0.9625], ["O", 0.9483, 0.3851, 0.8024], ["O", 0.7061, 0.7155, 0.8003], ["O", 0.8983, 0.0922, 0.7931], ["O", 0.0841, 0.0495, 0.7415], ["Ge", 0.9823, 0.8655, 0.7323], ["O", 0.3492, 0.4992, 0.6896], ["Sc", 0.7035, 0.1866, 0.886], ["Ge", 0.1686, 0.7501, 0.7715], ["Ge", 0.5222, 0.0435, 0.7617], ["O", 0.3436, 0.1657, 0.64], ["O", 0.9888, 0.7171, 0.8579], ["O", 0.7522, 0.81, 0.878], ["Sc", 0.9965, 0.5597, 0.8329], ["O", 0.596, 0.5086, 0.859], ["O", 0.8127, 0.1202, 0.8591], ["O", 0.2786, 0.998, 0.8463], ["Sc", 0.7181, 0.3716, 0.7245], ["O", 0.4956, 0.6252, 0.9087], ["O", 0.2027, 0.1948, 0.6909], ["Ge", 0.5, 0.3114, 0.941], ["O", 0.7272, 0.2531, 0.6869], ["O", 0.5241, 0.1818, 0.9162], ["O", 0.9802, 0.9435, 0.8417], ["Ge", 0.4914, 0.4937, 0.7189], ["O", 0.157, 0.838, 0.9644], ["Ge", 0.5361, 0.4967, 0.8952], ["Sc", 0.5148, 0.1751, 0.6674], ["O", 0.9674, 0.4708, 0.6428], ["O", 0.1634, 0.8436, 0.6417], ["O", 0.0008, 0.6762, 0.9181], ["O", 0.0468, 0.4404, 0.8593], ["O", 0.3241, 0.6499, 0.9636], ["O", 0.008, 0.0053, 0.64], ["Sc", 0.1789, 0.6899, 0.9371], ["O", 0.199, 0.1278, 0.7926], ["O", 0.8714, 0.3693, 0.7448], ["O", 0.0329, 0.2287, 0.9067], ["O", 0.8578, 0.6676, 0.6424], ["O", 0.4773, 0.7923, 0.6883], ["Sc", 0.3499, 0.0962, 0.8091], ["O", 0.3373, 0.0241, 0.6909], ["O", 0.3568, 0.1752, 0.9634], ["O", 0.4826, 0.3044, 0.8128], ["Ge", 0.6769, 0.6642, 0.7648], ["O", 0.5841, 0.0947, 0.7975], ["Sc", 0.164, 0.0264, 0.6648], ["O", 0.6602, 0.3443, 0.9644], ["Ge", 0.4867, 0.6629, 0.6628], ["O", 0.3397, 0.6683, 0.6413], ["O", 0.0043, 0.8509, 0.6935], ["O", 0.5998, 0.9638, 0.742], ["Ge", 0.1869, 0.3413, 0.6787], ["O", 0.3842, 0.3448, 0.9129], ["Ge", 0.632, 0.3928, 0.8342], ["Sc", 0.6242, 0.8307, 0.7189], ["O", 0.8454, 0.6789, 0.9629], ["O", 0.1837, 0.5224, 0.9145], ["Ge", 0.4663, 0.0011, 0.9271], ["O", 0.1364, 0.7249, 0.8083], ["O", 0.4816, 0.4672, 0.9639], ["O", 0.8018, 0.8173, 0.7402], ["O", 0.5225, 0.185, 0.7415], ["Ge", 0.984, 0.6844, 0.6746], ["Sc", 0.8437, 0.5061, 0.9377], ["Sc", 0.7969, 0.1758, 0.8169], ["O", 0.1754, 0.34, 0.6404], ["Ge", 0.8859, 0.3097, 0.666], ["O", 0.6573, 0.5156, 0.7439], ["Sc", 0.804, 0.7303, 0.8415], ["Sc", 0.6588, 0.8343, 0.9189], ["O", 0.8503, 0.1661, 0.963], ["O", 0.3231, 0.9328, 0.7672], ["O", 0.4866, 0.0014, 0.6417], ["O", 0.8753, 0.9766, 0.9226], ["O", 0.5215, 0.6506, 0.745], ["O", 0.6414, 0.8051, 0.642]]}, "definitions": "The barrier for holes is the channel's valence edge less the insulator's, and that for electrons is the insulator's conduction edge less the channel's. By our own rule, the glass's valence edge passes over one filled level for every 20 anions, which in oxides usually puts it 0.2 to 0.7 eV under the highest, and with nitrogen can put it further. Its conduction edge passes over up to as many empty levels that are spread over fewer than ten atoms.", "run_times": ["r²SCAN and HSE06 on the channel's crystal (8 atoms): 8 s on 16 vCPUs (Intel Xeon).", "melt, quench and vibrations of the glass with PET-MAD, 6 runs (110 atoms): 2,510 to 2,590 s each on 4 vCPUs (AMD EPYC).", "r²SCAN relaxation of the glass in the DFT code, 6 runs (110 atoms): 174 to 908 s each on 16 vCPUs (AMD EPYC, Intel Xeon).", "levels of the glass in the DFT code, once with HSE06 and twice with dielectric-dependent PBE0, 6 runs (110 atoms): 329 to 1,428 s each on 16 vCPUs (AMD EPYC).", "melt and quench of the insulator on the channel with PET-MAD, 10 runs (279 atoms): 670 to 2,472 s each on 16 vCPUs (AMD EPYC, Intel Xeon).", "r²SCAN relaxation of the stack in the DFT code, 10 runs (375 atoms): 186 to 394 s each on 16 vCPUs (AMD EPYC, Intel Xeon)."]}